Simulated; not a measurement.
{"material": "amorphous Si₆₆Al₂₉Sr₅ oxynitride with 10% N", "family": "silicate, aluminate and oxynitride glasses", "design": {"Al": 29, "Mg": 0, "Sr": 5, "La": 0, "Y": 0, "Sc": 0, "Ta": 0, "Ti": 0, "nitrogen": 10}, "nominal_atomic_percent": {"Si": 24.27, "Al": 10.66, "Sr": 1.84, "O": 56.9, "N": 6.32}, "method": "A learned potential (a NEP fitted to r²SCAN) cooled 16 melts of about 400 atoms from 3890 K at 7 K/ps in LAMMPS. Anions were kept from pairing in the melts, and any percentage of N in the name is of the anions. The densities and neighbours are the potential's, at 300 K, over the 16 that stayed amorphous. The mean coordination counts the anions around a cation, which lie within 2.4 Å of Al, 2.1 Å of Si and 3.3 Å of Sr, or 0.1 Å more for nitrogen. The neighbours are counted in the same way. The rest are means over small cells, which the potential quenched faster. r²SCAN in the DFT code relaxed the atoms without spin, in a cell whose volume the potential had set, and HSE06 was run on the result. A gap lies between a cell's highest filled and lowest empty levels at Γ, so tail and defect states count. The formation energy is from the elements' crystals and O₂ and N₂ molecules, with no correction. The quench is many orders of magnitude faster than any real melt's, and the glass has no hydrogen or pores, so a deposited film may be denser or lighter. This composition may crystallise, unmix or lose nitrogen when it is really melted.", "check_against_measurements": {"summary": "This method's density was compared with 56 measurements on bulk silicate, aluminate and oxynitride glasses, of which 23 were new after the potential's last refit. It was 4% low on average and 11% low at worst, in the only glass with Ta, and a change between two glasses was off by 3.7% (root mean square). Only one glass had Ti, and every one with nitrogen also had Mg, Sr, Sc, Y or La. The number density is the same quantity over the known mean mass, so it has the same errors. No deposited film was compared, and nor was any gap, formation energy or coordination number.", "properties": {"density": {"bar": "met", "least_change_taken_as_resolved": "8%"}, "number density": {"bar": "met", "least_change_taken_as_resolved": "8%"}}}, "density_g_per_cm3": {"mean": 2.589, "standard_error": 0.01}, "atoms_per_nm3": {"mean": 73.221, "standard_error": 0.297}, "mean_coordination": {"mean": 4.207, "standard_error": 0.006}, "formation_energy_ev_per_atom": {"mean": -2.769, "standard_error": 0.009}, "r2scan_gap_ev": {"mean": 3.904, "standard_error": 0.087}, "hse06_gap_ev": {"mean": 4.853, "standard_error": 0.09}, "each_glass_density_g_per_cm3": [2.494, 2.593, 2.599, 2.644, 2.625, 2.594, 2.605, 2.581, 2.593, 2.547, 2.584, 2.554, 2.667, 2.564, 2.562, 2.623], "neighbours": {"Al": {"O": {"number": 3.7, "distance_angstrom": 1.797}, "N": {"number": 0.433, "distance_angstrom": 1.879}}, "Si": {"O": {"number": 3.406, "distance_angstrom": 1.633}, "N": {"number": 0.595, "distance_angstrom": 1.724}}, "Sr": {"O": {"number": 6.975, "distance_angstrom": 2.751}, "N": {"number": 0.373, "distance_angstrom": 2.921}}}, "small_cells": {"asked": 6, "relaxed": 6, "with_hse06": 6, "whose_relaxation_ended_early": 0, "with_crystalline_order": 0}, "run_times": ["a learned potential's quench at 7 K/ps in LAMMPS, 4 melts to a run, 4 runs (399 to 400 atoms): 3,951 to 4,162 s each on 4 vCPUs (AMD EPYC).", "a learned potential's quench of 6 small cells in LAMMPS (79 atoms): 307 s on 4 vCPUs (AMD EPYC).", "r²SCAN relaxation, 6 runs (79 to 82 atoms): 16 to 73 s each on 16 vCPUs (AMD EPYC, Intel Xeon).", "r²SCAN single point, 6 runs (79 to 82 atoms): 6 to 20 s each on 16 vCPUs (AMD EPYC, Intel Xeon).", "HSE06 single point, 6 runs (79 to 82 atoms): 14 to 29 s each on 16 vCPUs (AMD EPYC)."]}